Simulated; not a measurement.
{"property": "adsorption energy beyond DFT", "adsorbate": "BCl3", "adsorbate_name": "boron trichloride", "adsorbate_formula": "BCl3", "surface": "amorphous SiO₂ with 4.1 OH per nm²", "series": ["Adsorption of chlorinating gases on amorphous SiO₂ with 4.1 OH per nm², changing the gas", "Adsorption of compounds of B on amorphous SiO₂ with 4.1 OH per nm², changing the ligands", "Adsorption of the compounds MCl3 on amorphous SiO₂ with 4.1 OH per nm², changing the central atom M", "Adsorption of BCl3 on hydroxylated amorphous oxides, changing the oxide", "Adsorption of BCl3 on hydroxylated SiO₂, changing its form and face", "Adsorption of BCl3 on the metals, nitrides and oxides that meet in selective deposition, changing the surface", "Adsorption of BCl3 on amorphous SiO₂, changing how the surface is ended"], "definition": "The energy of the slab with one adsorbate, less those of the relaxed clean slab and the free adsorbate, so that a negative one means binding. It has no zero-point, thermal or spin–orbit term.", "slab": "The slab was cut from a glass that the learned potential PET-MAD-S 1.6 quenched from the melt, and that r²SCAN+rVV10 relaxed to zero stress. Its lower part is held, and the cut bonds there are capped with H or OH. That potential chose which silanols to condense, and annealed the top, and r²SCAN+rVV10 then chose among several forms. Its cell has 60 O, 29 Si and 12 H, and one adsorbate on one side, which is 0.69 per nm².", "structures": "A value beyond DFT is from single points on r²SCAN+rVV10's lattice and structures, and not at its own minimum. The structure with the adsorbate is the lowest found in which it stays whole, from poses that learned potentials proposed. Its B is bonded to 1 O of the surface. It accepts 3 hydrogen bonds.", "methods": {"RPA": "Exact exchange and the RPA's correlation on PBEsol's orbitals, with PAW, cutoffs of 570 eV for the orbitals and 200 eV for the response, and the DFT code's own corrections for that cutoff and for the mesh. It takes the whole slab, without spin, in a cell 24 Å high, with the Γ point, and the free adsorbate in a box. rSE adds renormalised single excitations.", "CCSD(T)-corrected": "The slab's value in RPA+rSE, plus CCSD(T)'s less RPA+rSE's on the slab's atoms that lie round the adsorbate, which are cut alike from the clean slab. With H on their 11 cut bonds they make a cluster of 2 separate pieces, H10O7Si4 and H6O3Si2. CCSD(T) is MP2, extrapolated from triple- and quadruple-zeta sets with half of the counterpoise correction, plus its difference from MP2 in the smaller set, with frozen cores, frozen natural orbitals and a tolerance of 1 meV. The sets are correlation-consistent, with diffuse functions on Cl and O. The cluster's RPA is extrapolated like its MP2, and its functionals take the larger set.", "the functionals": "Plane-wave PAW DFT, with a dipole correction and Gaussian smearing of 0.01 eV, extrapolated to none. r²SCAN+rVV10 relaxed the slabs at a cutoff of 570 eV with the Γ point. rev-vdW-DF2, RPBE-D3, HSE06-D3 and ωB97M-V are self-consistent single points on those structures, at 510 eV (570 for ωB97M-V). D3 is the dftd3 library's, with zero damping for RPBE and Becke–Johnson damping for HSE06. The free adsorbate is in a box, at Γ. The DFT code's cutoffs are the middle of a smooth edge, and its single points have its search for lower electronic states. The slab's runs have no spin, and that with the adsorbate was tested for a magnetic state."}, "known_errors": {"beyond DFT": "This sort of face and adsorbate is unchecked against measurements. Against 14 measured energies of small molecules on hydroxylated silica, CCSD(T)-corrected erred by 0.43 eV (79%) on average, nearly all by binding too strongly, which missed our marks; r²SCAN+rVV10 erred by 0.51 eV (95%) in the same cases. All but one set a powder against the best site of one patch of glass, which is a hollow or a strained Si. In tests of convergence alone, a finer mesh or a higher response cutoff moved the RPA by 0.01 eV (1%) on average. A larger cluster moved the corrected value by 0.01 eV (1%). It also keeps the difference between RPA+rSE in plane waves and in Gaussians, which was 0.02 eV (2%) on average and 0.09 eV at most.", "the functionals": "Against 14 measured energies of small molecules on hydroxylated silica, r²SCAN+rVV10 failed our check. It missed them by 0.51 eV on average (95% of their mean), mostly binding too strongly, and changes between like cases by 0.30 eV (326%). The other methods' errors in the energies were 83% in rev-vdW-DF2, 78% in RPBE-D3, 101% in HSE06-D3 and 93% in ωB97M-V. All but one of those cases set a powder against the best site of a small patch of glass, which has deep hollows and strained Si. They leave out additions across a Si–O bond, by a rule made after the first results. On quartz, the one crystal, r²SCAN+rVV10's error was 5%. None of those adsorbates had B or Cl. In 76 adsorptions of molecules on silicon and, less often, its oxide and nitride, mostly weak ones, the mean differences from our values corrected to CCSD(T) were 8% (0.05 eV) for r²SCAN+rVV10, 10% for rev-vdW-DF2, 12% for ωB97M-V, 15% for RPBE-D3 and 17% for HSE06-D3. In 70 random cases, two searches that were at least as thorough as this one differed by over 0.05 eV in five (by up to 1.2 eV, or about 50%), and in a sixth only one of them found a minimum with the molecule whole. So a lower structure is missed in a few per cent or more. In 25 cases, 1.3 to 2 times the area moved the energy by 0.02 eV on average (1%), and 0.19 at most. In 27 cases on nine crystalline faces, a slab half as thick again moved it by 0.01 eV on average (1%) and 0.08 at most, but on rutile TiO₂(110) the thickness moved it by up to 0.3 eV (12%). "}, "notes": ["This is one patch of 1.5 nm² of one glass, whose sites differ from each other and from other patches'. It has strained small rings, and hollows about 5 Å deep.", "The energies here count from a higher, metastable form."], "adsorption_energy_eV": {"CCSD(T)-corrected": -0.73, "RPA+rSE": -0.71, "RPA": -0.63, "r²SCAN+rVV10": -0.84, "rev-vdW-DF2": -0.71, "RPBE-D3": -0.53, "HSE06-D3": -0.87, "ωB97M-V": -0.8}, "agreement": "All the methods agree on the sign.", "by_how_much_each_binds_more_than_that_CCSD(T)_value_percent": {"RPA+rSE": -3, "RPA": -14, "r²SCAN+rVV10": 15, "rev-vdW-DF2": -3, "RPBE-D3": -27, "HSE06-D3": 19, "ωB97M-V": 10}, "parts_of_RPA+rSE_eV": {"without_correlation": 0.14, "RPA_correlation": -0.77, "single_excitations": -0.08}, "the_cluster": {"adsorption_energy_on_it_alone_eV": {"r²SCAN+rVV10": -0.76, "ωB97M-V": -0.73, "Hartree–Fock": 0.14, "MP2": -0.78, "RPA": -0.56, "RPA+rSE": -0.68, "CCSD(T)": -0.7}, "the_slab's_CCSD(T)_value_with_r²SCAN+rVV10_in_place_of_RPA+rSE_eV": -0.77, "whole_counterpoise_correction_of_extrapolated_MP2_eV": 0.029, "largest_T1_diagnostic": 0.012, "structure": {"about": "In Å, with z along the outward normal. The cluster's last 11 H are its caps.", "adsorbate": ["B 0.00 0.00 0.00", "Cl 1.85 0.39 0.07", "Cl -0.32 -1.72 0.47", "Cl -0.92 1.24 0.99"], "cluster": ["Si -0.38 -0.23 -5.51", "O -0.80 0.12 -3.97", "O 2.68 -0.87 -4.07", "Si -1.91 -3.39 -3.08", "O 1.69 4.17 -2.53", "Si 2.35 -2.04 -3.01", "Si 0.12 3.86 -2.73", "Si -0.55 -0.88 -2.71", "O -1.80 -1.86 -2.57", "O 0.76 -1.83 -2.69", "Si 3.25 3.77 -2.59", "O -0.70 -4.32 -2.53", "H 0.15 -3.88 -2.43", "O 3.23 -1.96 -1.68", "H 3.00 -1.29 -1.02", "O -0.35 2.59 -1.78", "H -0.67 2.83 -0.90", "O -0.43 0.20 -1.45", "H -0.39 1.24 -1.72", "O 3.58 2.46 -1.72", "H 2.96 2.07 -1.10", "H -1.39 -0.05 -6.58", "H 0.93 0.44 -5.72", "H -0.10 -1.69 -5.44", "H 2.55 -0.55 -4.96", "H -1.96 -3.40 -4.57", "H -3.19 -3.96 -2.58", "H 2.56 -3.40 -3.56", "H -0.07 3.44 -4.14", "H -0.74 4.95 -2.22", "H 3.64 3.48 -4.00", "H 4.04 4.94 -2.14"]}}, "run_times": ["r²SCAN+rVV10 and ωB97M-V on capped clusters or the free adsorbate, in a quadruple-zeta basis, in the DFT code (36 atoms): 11 s on one H200.", "r²SCAN+rVV10 and ωB97M-V on capped clusters or the free adsorbate, in a quadruple-zeta basis, in the DFT code (4 atoms): 3 s on 16 vCPUs (AMD EPYC).", "MP2 on capped clusters or the adsorbate, in triple- and quadruple-zeta bases, in the DFT code (36 atoms): 88 s on one H200.", "MP2 on capped clusters or the adsorbate, in triple- and quadruple-zeta bases, in the DFT code (4 atoms): 3 s on 16 vCPUs (AMD EPYC).", "the RPA on PBEsol's orbitals, for capped clusters or the adsorbate, in triple- and quadruple-zeta bases, in the DFT code (36 atoms): 74 s on one H200.", "the RPA on PBEsol's orbitals, for capped clusters or the adsorbate, in triple- and quadruple-zeta bases, in the DFT code (4 atoms): 10 s on 16 vCPUs (AMD EPYC).", "CCSD(T) on capped clusters or the free adsorbate, in a triple-zeta basis, in the DFT code (36 atoms): 25 s on one H200.", "CCSD(T) on capped clusters or the free adsorbate, in a triple-zeta basis, in the DFT code (4 atoms): 4 s on 16 vCPUs (AMD EPYC).", "the RPA on PBEsol's orbitals, in the DFT code, 2 runs (101 to 105 atoms): 87 to 90 s each on one H200.", "the RPA on PBEsol's orbitals, in the DFT code (4 atoms): 23 s on one H100."]}